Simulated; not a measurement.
{"formula": "ZnSnP2", "space_group": "I-42d", "property": "a calculation that gave no result", "of": "the optical frequencies, with the atoms that move in each", "method": {"name": "lattice dynamics at Γ, starting from the crystal as relaxed in LAK", "program": "VASP 6.6.1", "in_general": "The harmonic frequencies at the zone centre of the primitive cell are calculated in the ground state's own method and magnetic order, for a metal or an insulator. They leave out the longitudinal shift, anharmonicity and the rest of the zone, so they can't show that a crystal is stable. Against 15 or more crystals' measurements, r²SCAN's and HSE06's highest frequency was typically 2 or 3% off, more if soft. Our DFT code gives the force constants, or VASP the forces on displaced atoms, from which our own scripts take them. The scripts impose the crystal's symmetry and the acoustic sum rule, and find the modes."}, "notes": ["Its times may leave out other runs that it had begun."], "structure": {"cell": {"a": 5.733, "c": 11.483}, "sites": [["Zn", "4a", 0, 0, 0], ["Sn", "4b", 0, 0, 0.5], ["P", "8d", 0.2318, 0.25, 0.125]], "relaxed_in": "LAK", "starting_structure": "a calculated one from the Materials Project"}, "notes_on_the_results": {"notes": ["VASP's forces in the displaced cells contradict one another, since two force constants that have to be equal differ by 2.5 eV/Å²."]}, "run_times": {"this_calculation": ["VASP, LAK forces in one displaced cell for Γ phonons, 7 runs (8 atoms, 147 k-points): 2.5 to 3.5 min each on 16 vCPUs, summing to 20 min."]}}